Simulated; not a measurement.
{"formula": "Er2Si2O7", "space_group": "C2/m", "property": "orbital make-up of the electronic states", "method": {"name": "r²SCAN, with Löwdin's projections of the states", "program": "our DFT code", "known_error": "In our tests on 61 crystals, our DFT code and VASP agreed within 0.05 eV on a centre and 1 point on a share nine times in ten, but another choice of orbitals often changes a share by 10 to 60% of itself, and typically moves a centre by 0.1 eV, or by 0.3 for an early metal's d and 0.7 for a metal's p."}, "notes": ["Our DFT code projects the states on free atoms' orbitals, made orthogonal by Löwdin's method, and our own script averages over energy, so counts and shares are approximate.", "A shell's centre is the mean energy of the middle 80% of its filled states, over all its element's atoms, and its marks are the means around their 10% and 90% points. Its count includes its share of the bonds, so a formally empty shell has one too.", "What a shell has below the lowest energy that is counted, as in the 2s bands of N, O and F, is left out, so its count can be short.", "Energies are from the valence-band top, and states are counted down to −12 eV. A shell may have gaps between its marks, so its centre is a mean and needn't be a level. Weight in a distant band can pull a mark far out, and the centre too.", "The shares of the highest filled and the lowest empty state are means over any states that are degenerate with them. Those within 0.3 eV can differ, since a flatter band nearby can outweigh that state.", "The d shell of Er is wide enough to take in part of the neighbours' states, so its weight in the filled states can be too high.", "The remaining notes are on the crystal's structure and ground state.", "Er is calculated as trivalent, with its 4f electrons held in the core, so their moment and levels are left out. Its PAW file is pslibrary's, regenerated with an added f projector that was set by agreement with VASP.", "The gap in r²SCAN is usually too narrow, but the 4f levels that are left out, above all Pr's and Tb's, can really lie inside a wide gap, and make the real one narrower still."], "caution": "Some of these results are doubtful; see the notes after them.", "structure": {"cell": {"a": 6.809, "b": 8.89, "c": 4.724, "beta": 101.92}, "sites": [["Er", "4g", 0, 0.3069, 0], ["Si", "4i", 0.2195, 0, 0.4122], ["O", "2c", 0, 0, 0.5], ["O", "4i", 0.3826, 0, 0.7155], ["O", "8j", 0.2366, 0.1505, 0.2209]], "relaxed_in": "r²SCAN", "starting_structure": "a calculated one from the Materials Project"}, "values": {"filled_shells": {"Er 5d": {"electrons_per_atom": 1.1, "centre_eV": -2.76, "lower_mark_eV": -4.8, "upper_mark_eV": -0.8}, "Si 3p": {"electrons_per_atom": 0.9, "centre_eV": -3.92, "lower_mark_eV": -5.9, "upper_mark_eV": -2.2}, "O 2p": {"electrons_per_atom": 5.1, "centre_eV": -2.21, "lower_mark_eV": -5.0, "upper_mark_eV": -0.4}}, "shares_within_0.3_eV_of_the_valence_band_top_percent": {"O 2p": 96, "Er 5d": 2, "the rest": 1}, "shares_within_0.3_eV_of_the_conduction_band_bottom_percent": {"Er 5d": 16, "Si 3p": 5, "O 2p": 3, "the rest": 76}, "shares_of_the_highest_filled_state_percent": {"O 2p": 98, "Er 5d": 1, "the rest": 1}, "shares_of_the_lowest_empty_state_percent": {"Er 5d": 13, "Si 3p": 4, "O 2p": 1, "the rest": 81}}, "ground_state": {"method": "r²SCAN", "program": "our DFT code", "energy_above_hull_meV_per_atom": 0, "magnetic_order_without_4f_moments": "none"}, "notes_on_the_results": {"notes": ["The rest of the states lies in shells that aren't named, such as most elements' outer s, or in no orbital, as between the atoms. At the conduction-band bottom it is so large that the named shells are a poor description. Most metals' empty p shells aren't projected on, so their neighbours' counts and shares take in part of that weight."]}, "run_times": {"this_property": ["Our DFT code, r²SCAN single point with density of states (11 atoms, 150 k-points, 1,452-point k-mesh for the density of states): 21 s on 16 vCPUs (AMD EPYC)."]}}